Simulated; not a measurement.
{"formula": "Pr3NbO7", "space_group": "Cmcm", "property": "surface energy and band edges", "of": {"face": "(0 0 1)", "terminations": ["Pr2O3, with 2 O at 1.65 Å beneath it as cut", "2 O, with PrNb at 0.28 Å beneath it as cut"]}, "method": {"name": "r²SCAN on a slab, with HSE06 for the band edges that are marked so", "program": "our DFT code", "known_error": "In our tests on ten faces, ionisation energies were on average 0.4 eV off in HSE06 and 0.8 in r²SCAN, and up to 1.1 and 1.7 too low (MgO), and seven faces' affinities 0.3 and 0.4 eV off on average, and up to 0.9 and 1.2; the surface energy is untested."}, "notes": ["The band edges are the crystal's own, and leave out the face's states in the gap, which either side may hold.", "The cut breaks 14.4 Pr–O (2.42 to 2.50 Å) and 2.4 Nb–O (2.00 Å) bonds per nm², for the two new faces together.", "The slab's two sides differ, so its energy and stress are their means, and any pair of numbers is in the order of the terminations.", "The band edges leave out the 4f levels of Pr, which may really lie in the gap and set the ionisation energy or the affinity.", "The slab is bare and stoichiometric. A learned potential (PET-OMat) chose its cut and starting positions, from which r²SCAN relaxed it, with its middle held. A reconstruction may have been missed.", "The remaining notes are on the crystal's structure and ground state.", "Pr is calculated as trivalent, with its 4f electrons held in the core, so their moment and levels are left out. Its PAW file is pslibrary's, regenerated with an added f projector that was set by agreement with VASP.", "Pr's filled 4f level can really lie above the anions' bands, and narrow the gap greatly.", "The gap in r²SCAN is usually too narrow, unless a real 4f level lies inside it."], "caution": "Some of these results are doubtful; see the notes after them.", "structure": {"cell": {"a": 11.085, "b": 7.532, "c": 7.723}, "sites": [["Pr", "4a", 0, 0, 0], ["Pr", "8g", 0.2245, 0.3009, 0.25], ["Nb", "4b", 0, 0.5, 0], ["O", "4c", 0, 0.4304, 0.25], ["O", "8g", 0.1307, 0.0248, 0.25], ["O", "16h", 0.1253, 0.3147, 0.536]], "relaxed_in": "r²SCAN", "starting_structure": "a calculated one from the Materials Project", "slab": {"atoms": 66, "thickness_A": 23.2, "surface_cell": {"a": 6.7, "b": 6.7, "gamma": 111.6}}}, "values": {"mean_surface_energy_J_per_m2": 1.24, "ionisation_energy_eV": [4.53, 6.06], "electron_affinity_eV": [1.24, 2.77], "ionisation_energy_hse06_eV": [5.16, 6.73], "electron_affinity_hse06_eV": [0.87, 2.44], "filled_surface_states_above_valence_top_eV": 0.49, "mean_tensile_surface_stress_averaged_over_directions_N_per_m": -0.8, "outer_atoms_move_out_from_slab_middle_A": [{"Pr": -0.22, "O": -0.07}, {"O": 0.0}]}, "ground_state": {"method": "r²SCAN", "program": "our DFT code", "energy_above_hull_meV_per_atom": 0, "magnetic_order_without_4f_moments": "none"}, "notes_on_the_results": {"notes": ["The surface stress isn't converged with thickness: a thinner slab gives -0.1 N/m.", "Another cut of this face gives 1.2 J/m²."]}, "run_times": {"this_property": ["The learned potential PET-OMat, first guess at the structure, which DFT may not use (22 atoms): 9 s on 4 vCPUs (AMD EPYC).", "The learned potential PET-OMat, screening and relaxations of candidate slabs, 3 runs (at most 128 atoms): from 2.9 min (1 face) to 9.0 min (13 faces) on 16 vCPUs (AMD EPYC), summing to 16 min.", "Our DFT code, r²SCAN relaxation in a fixed cell, 8 runs (cell with vacuum): from 36 s (44 atoms, 9 k-points, 9 steps) to 2.3 min (132 atoms, 6 k-points, 7 steps) on 16 vCPUs, summing to 10 min.", "Our DFT code, r²SCAN single point, 12 runs (cell with vacuum): from 18 s (88 atoms, 2 k-points) to 75 s (132 atoms, 6 k-points) on 16 vCPUs, summing to 7.2 min.", "Our DFT code, r²SCAN single point, 6 runs: from 13 s (22 atoms, 36 k-points) to 32 s (44 atoms, 24 k-points) on 4 vCPUs, summing to 2.2 min.", "Our DFT code, r²SCAN single point with band energies, 4 runs (cell with vacuum): from 50 s (66 atoms, 9 k-points, bands at 13 k-points) to 2.6 min (132 atoms, 6 k-points, bands at 17 k-points) on 16 vCPUs, summing to 7.0 min.", "Our DFT code, r²SCAN single point with band energies (22 atoms, 3×3×3 k-mesh, bands at 1 k-point): 12 s on 4 vCPUs (AMD EPYC).", "Our DFT code, HSE06 single point with band energies (22 atoms, 3×3×3 k-mesh, bands at 4 k-points): 2.8 min on 16 vCPUs (AMD EPYC).", "Our DFT code, HSE06 single point, 2 runs (88 atoms, cell with vacuum): 35 min (4 k-points) and 42 min (2 k-points) on 32 vCPUs (AMD EPYC).", "Our DFT code, HSE06 single point, 2 runs (44 atoms, 4 k-points, cell with vacuum): 7.0 to 9.9 min each on 16 vCPUs (AMD EPYC).", "Together these used 58 vCPU-hours.", "These runs were for 4 cuts of its faces together."]}}